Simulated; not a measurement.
{"formula": "MgAl2", "space_group": "P6_3/mmc", "property": "orbital make-up of the electronic states", "method": {"name": "r²SCAN, with Löwdin's projections of the states", "program": "our DFT code", "known_error": "In our tests on 61 crystals, our DFT code and VASP agreed within 0.05 eV on a centre and 1 point on a share nine times in ten, but another choice of orbitals often changes a share by 10 to 60% of itself, and typically moves a centre by 0.1 eV, or by 0.3 for an early metal's d and 0.7 for a metal's p."}, "notes": ["Our DFT code projects the states on free atoms' orbitals, made orthogonal by Löwdin's method, and our own script averages over energy, so counts and shares are approximate.", "A shell's centre is the mean energy of the middle 80% of its filled states, over all its element's atoms, and its marks are the means around their 10% and 90% points. Its count includes its share of the bonds, so a formally empty shell has one too.", "Energies are from the Fermi level, and states are counted down to −17 eV. A shell may have gaps between its marks, so its centre is a mean and needn't be a level. Weight in a distant band can pull a mark far out, and the centre too.", "Densities of states are of both spins, and are converged to about 5%, except beside narrow peaks and in dips. Those at the Fermi level are averaged over about 0.1 eV, so beside a steep edge they take in its tail."], "caution": "Some of these results are doubtful; see the notes after them.", "values": {"filled_shells": {"Al 3p": {"electrons_per_atom": 2.5, "centre_eV": -3.82, "lower_mark_eV": -7.8, "upper_mark_eV": -0.8}}, "states_at_the_fermi_level_per_eV_per_atom": 0.35, "mean_states_per_eV_per_atom_in_ranges_from_the_fermi_level": {"−1.5 to 0 eV": 0.38, "−0.3 to 0 eV": 0.38, "0 to 0.3 eV": 0.33, "0 to 1.5 eV": 0.38}, "shares_at_the_fermi_level_percent": {"Al 3p": 55, "the rest": 45}, "states_at_the_fermi_level_per_eV_per_atom_of_its_element": {"Al 3p": 0.29}}, "structure": {"cell": {"a": 5.406, "c": 17.423}, "sites": [["Mg", "4e", 0, 0, 0.0923], ["Mg", "4f", "1/3", "2/3", 0.1567], ["Al", "4f", "1/3", "2/3", 0.6264], ["Al", "6g", 0.5, 0, 0], ["Al", "6h", 0.8373, 0.6746, 0.25]], "relaxed_in": "r²SCAN", "starting_structure": "a calculated one from the Open Quantum Materials Database"}, "ground_state": {"method": "r²SCAN", "program": "our DFT code", "energy_above_hull_meV_per_atom": 0, "magnetic_order": "none"}, "notes_on_the_results": {"notes": ["Within 1.5 eV of the Fermi level the density of states, per eV and atom and averaged over about 0.1 eV, is highest (0.45) at −0.60 eV. Within 1.5 eV of the Fermi level it is lowest (0.30) at −1.45 eV.", "The rest of the states lies in shells that aren't named, such as most elements' outer s, or in no orbital, as between the atoms. At the Fermi level it is so large that the named shells are a poor description. Most metals' empty p shells aren't projected on, so their neighbours' counts and shares take in part of that weight."]}, "run_times": {"this_property": ["Our DFT code, r²SCAN single point with density of states (24 atoms, 192 k-points, 784-point k-mesh for the density of states): 15 s on 16 vCPUs (AMD EPYC)."]}}